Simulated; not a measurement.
{"formula": "LaPd2Zn9", "space_group": "I4_1/amd", "property": "relaxed structure and formation energy", "method": {"name": "r²SCAN", "program": "dft", "known_error": "On alloys and other crystals with few anions or none in our tests, it missed measured formation enthalpies by 0.05 eV per atom and volumes by 1.5% on average. Its competing phases and elements may have used any of our builds. Put on one zero, their energies agreed within 0.13 meV per atom in nine of ten, but about one magnetic run in fifty ended in another state."}, "notes": ["A learned potential took the relaxation's first steps, and DFT finished it. No distortion of lower symmetry was looked for, except any that an order of spins or orbitals brings, so the crystal may be unstable against one.", "The hull is built from a list of measured and predicted phases of these elements, in the same method. Most of those were relaxed by a learned potential and then loosely by DFT, which in a few left the potential's cell as it was.", "In our tests the cohesive energies of 22 transition metals missed by 0.4 eV per atom on average, and a compound carries its elements' errors in proportion.", "The states at the Fermi level are averaged over about 0.1 eV.", "A label such as Zn1 counts that element's sites, in the structure's order.", "The formation energy is relative to double hcp La, fcc Pd (ferromagnetic in r²SCAN, unlike the real metal; the moments lower that metal by about 10 meV per Pd atom) and hcp Zn.", "Our list of phases has no other structure of this formula, so none was compared."], "values": {"formation_energy_eV_per_atom": -0.424, "energy_above_hull_meV_per_atom": 0, "cohesive_energy_eV_per_atom": 2.54, "band_gap_eV": 0.0, "states_at_fermi_level_per_eV_per_atom": 0.46, "unenhanced_sommerfeld_coefficient_mJ_per_K2_per_mol_of_atoms": 1.08, "density_g_per_cm3": 8.12, "volume_Å3_per_atom": 16.02, "magnetic_order": "none", "dimensions_of_bonding": 3, "is_polar": false, "nearest_neighbours_Å": {"Pd–Zn": 2.59, "La–Zn": 3.31}, "neighbours": {"La": "18 Zn (8 at 3.31, 8 at 3.37 and 2 at 3.45 Å) and 4 Pd at 3.69 Å", "Pd": "10 Zn (4 at 2.59, 4 at 2.61 and 2 at 2.78 Å) and 2 La at 3.69 Å", "Zn1": "4 Pd at 2.78 Å, 8 Zn at 2.87 Å and 2 La at 3.45 Å", "Zn2": "2 Pd at 2.59 and 2.61 Å, 8 Zn at 2.59 to 2.95 Å and 2 La at 3.31 and 3.37 Å"}, "lowest_mixture_of_other_formulas": [{"formula": "La2Zn17", "space_group": "R-3m", "share_of_atoms": 0.609, "formation_energy_eV_per_atom": -0.298, "structure_is_from": "the Materials Project"}, {"formula": "PdZn", "space_group": "P4/mmm", "share_of_atoms": 0.256, "formation_energy_eV_per_atom": -0.596, "structure_is_from": "the Materials Project"}, {"formula": "LaPd2Zn4", "space_group": "P4_2/mnm", "share_of_atoms": 0.135, "formation_energy_eV_per_atom": -0.586, "structure_is_from": "Alexandria"}], "energy_above_that_mixture_meV_per_atom": -11}, "structure": {"origin_choice": 2, "cell": {"a": 10.56, "c": 6.893}, "sites": [["La", "4a", 0, 0.75, 0.125], ["Pd", "8d", 0, 0, 0.5], ["Zn", "4b", 0, 0.25, 0.375], ["Zn", "32i", 0.1227, 0.0427, 0.1816]], "relaxed_in": "r²SCAN", "before_relaxation": {"source": "a calculated one from the Alexandria database", "space_group": "I4_1/amd", "origin_choice": 2, "cell": {"a": 10.687, "c": 6.966}, "sites": [["La", "4a", 0, 0.75, 0.125], ["Pd", "8d", 0, 0, 0.5], ["Zn", "4b", 0, 0.25, 0.375], ["Zn", "32i", 0.122, 0.0435, 0.1798]]}}, "notes_on_the_results": {"notes": ["The relaxed crystal is itself among the listed phases, one from Alexandria.", "No lower state came from starting with parallel spins."]}, "run_times": {"relaxation_and_ground_state": ["The learned potential PET-MAD, first guess at the structure, which DFT may not use (24 atoms): 12 s on 4 vCPUs (Intel Xeon).", "r²SCAN single point, 2 runs (24 atoms): 14 s (96 k-points, light settings) and 22 s (32 k-points, spin-polarised) on 4 vCPUs (Intel Xeon).", "r²SCAN single point, 3 runs (24 atoms): from 12 s (96 k-points, spin-polarised, light settings) to 15 s (256 k-points) on 16 vCPUs (AMD EPYC), summing to 40 s.", "r²SCAN relaxation (24 atoms, 96 k-points, 5 steps): 10 s on 16 vCPUs (AMD EPYC).", "r²SCAN single point with band energies (24 atoms, 160 k-points, bands at 81 k-points): 26 s on 16 vCPUs (AMD EPYC).", "Together these used 23 vCPU-minutes."]}}